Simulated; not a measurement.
{"formula": "Gd4Ni2Zn3", "space_group": "P2/m", "property": "electric field gradients and quadrupole couplings", "method": {"name": "r²SCAN", "program": "our DFT code", "known_error": "In our tests on 74 crystals, none a known magnet or with a U, 83 quadrupole couplings lay typically 10% from the measured ones, but small ones can be far off, and in four salts with nearly degenerate d orbitals Fe's Mössbauer splittings were mostly 1.6 to 3 times too large."}, "notes": ["The gradients are for atoms at rest. Vzz is the tensor's principal value of largest size. A coupling is the size of eQVzz/h, for the isotope's tabulated quadrupole moment Q (Stone, IAEA, INDC(NDS)-0833, 2021). A site's number counts its element's sites in the structure's order.", "Spin–orbit coupling is left out, which can move the gradients at and beside Gd. In our tests it moved some heavy elements' by next to nothing, and Bi's in Bi₂Se₃ by over half.", "The gradient at Ni is less sure than the known error says. In our repeats of gradients over 0.3 × 10²¹ V/m² that passed our other checks, our DFT code's and VASP's sizes differed by over a quarter at 17 of 48 sites of Ni and 12 of 44 of Ir, against 4% of all others.", "The gradient at Gd1 and Gd2 is less sure than the known error says: in our tests on three metals, Gd's was 0.4 to 1.6 times the measured one.", "The gradients are those of the magnetic state, whose order, uneven filling of the orbitals or slight distortion can give a site a gradient or an asymmetry that the structure's symmetry forbids. Where it makes a site's atoms differ, the largest is given. An NQR line leaves out the hyperfine field of that order, which would split it.", "The remaining notes are on the crystal's structure and ground state.", "r²SCAN can choose the wrong magnetic order in a metal."], "caution": "Some of these results are doubtful; see the notes after them.", "structure": {"cell": {"a": 7.068, "b": 3.611, "c": 7.652, "beta": 105.69}, "sites": [["Gd", "2m", 0.0764, 0, 0.7156], ["Gd", "2m", 0.3888, 0, 0.2012], ["Ni", "2n", 0.3372, 0.5, 0.893], ["Zn", "1b", 0, 0.5, 0], ["Zn", "2n", 0.3115, 0.5, 0.5224]], "relaxed_in": "r²SCAN", "starting_structure": "a calculated one from the Open Quantum Materials Database"}, "values": {"sites": {"Gd1": {"Vzz_1e21_V_per_m2": 11.1, "asymmetry": 0.52, "isotope": "155Gd", "quadrupole_coupling_size_MHz": 339, "highest_NQR_line_MHz": 177}, "Gd2": {"Vzz_1e21_V_per_m2": 3.12, "asymmetry": 0.95, "isotope": "155Gd", "quadrupole_coupling_size_MHz": 95.8, "highest_NQR_line_MHz": 54.6}, "Ni": {"Vzz_1e21_V_per_m2": 5.85, "asymmetry": 0.59, "isotope": "61Ni", "quadrupole_coupling_size_MHz": 22.9, "highest_NQR_line_MHz": 12.1}, "Zn1": {"Vzz_1e21_V_per_m2": -5.78, "asymmetry": 0.05, "Vzz_axis": "towards a neighbouring Ni", "isotope": "67Zn", "quadrupole_coupling_size_MHz": 17.0, "highest_NQR_line_MHz": 5.11}, "Zn2": {"Vzz_1e21_V_per_m2": 3.68, "asymmetry": 0.29, "Vzz_axis": "along b", "isotope": "67Zn", "quadrupole_coupling_size_MHz": 10.8, "highest_NQR_line_MHz": 3.2}}}, "ground_state": {"method": "r²SCAN", "program": "our DFT code", "energy_above_hull_meV_per_atom": 24, "magnetic_order": "antiferromagnetic"}, "notes_on_the_results": {"notes": ["At Gd1, Gd2 and Ni, a coarser mesh of k-points may change the gradient by up to a quarter, or by 0.04 × 10²¹ V/m² where it is small.", "Where the asymmetry is near 1, Vzz's sign and axis say little."]}, "run_times": {"this_property": ["Our DFT code, r²SCAN single point with electric field gradients, 2 runs (18 atoms, spin-polarised): 94 s (252 k-points) and 2.7 min (504 k-points) on 16 vCPUs (Intel Xeon)."]}}